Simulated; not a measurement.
{"formula": "MnCu5Ge2", "space_group": "P4/mmm", "property": "electric field gradients and quadrupole couplings", "method": {"name": "r²SCAN", "program": "dft", "known_error": "In our tests on 74 crystals, none a known magnet or with a U, 83 quadrupole couplings lay typically 10% from the measured ones, but small ones can be far off, and in four salts with nearly degenerate d orbitals Fe's Mössbauer splittings were mostly 1.6 to 3 times too large."}, "notes": ["The gradients are for atoms at rest. Vzz is the tensor's principal value of largest size. A coupling is the size of eQVzz/h, for the isotope's tabulated quadrupole moment Q (Stone, IAEA, INDC(NDS)-0833, 2021). A site's number counts its element's sites in the structure's order.", "The remaining notes are on the crystal's structure and ground state.", "r²SCAN can give a metal moments that are too large, or that the real one lacks, and can choose the wrong order."], "caution": "Some of these results are doubtful; see the notes after them.", "structure": {"cell": {"a": 3.697, "c": 7.464}, "sites": [["Mn", "1a", 0, 0, 0], ["Cu", "1d", 0.5, 0.5, 0.5], ["Cu", "4i", 0, 0.5, 0.2577], ["Ge", "1b", 0, 0, 0.5], ["Ge", "1c", 0.5, 0.5, 0]], "relaxed_in": "r²SCAN", "starting_structure": "a calculated one from the Open Quantum Materials Database"}, "values": {"sites": {"Mn": {"Vzz_1e21_V_per_m2": -0.15, "asymmetry": 0.0, "isotope": "55Mn", "quadrupole_coupling_size_MHz": 1.18, "highest_NQR_line_MHz": 0.355}, "Cu1": {"Vzz_1e21_V_per_m2": -1.81, "asymmetry": 0.0, "Vzz_axis": "along c", "isotope": "63Cu", "quadrupole_coupling_size_MHz": 9.61, "highest_NQR_line_MHz": 4.8}, "Cu2": {"Vzz_1e21_V_per_m2": -0.83, "asymmetry": 0.88, "Vzz_axis": "at right angles to c", "isotope": "63Cu", "quadrupole_coupling_size_MHz": 4.39, "highest_NQR_line_MHz": 2.47}, "Ge1": {"Vzz_1e21_V_per_m2": 1.49, "asymmetry": 0.0, "isotope": "73Ge", "quadrupole_coupling_size_MHz": 7.05, "highest_NQR_line_MHz": 1.17}, "Ge2": {"Vzz_1e21_V_per_m2": 8.6, "asymmetry": 0.0, "isotope": "73Ge", "quadrupole_coupling_size_MHz": 40.8, "highest_NQR_line_MHz": 6.8}}}, "ground_state": {"method": "r²SCAN", "program": "dft", "energy_above_hull_meV_per_atom": 57, "magnetic_order": "antiferromagnetic"}, "notes_on_the_results": {"notes": ["At Cu1, a coarser mesh of k-points changes the gradient by 9%.", "At Cu2, a coarser mesh of k-points changes the gradient by 9%.", "By Löwdin's projections, Cu1's d orbitals hold 9.76 electrons, and dxy + dx²−y² − (dxz + dyz)/2 − dz² is −0.04, with z along the axis of Vzz; Cu2's d orbitals hold 9.75 electrons, and dxy + dx²−y² − (dxz + dyz)/2 − dz² is −0.03, with z along the axis of Vzz. These counts move charge from anions to cations, so they compare only between sites with like neighbours, and to about 0.03 electron. A positive imbalance makes Vzz more positive, but uneven p orbitals, which aren't counted, often outweigh it.", "At Mn, Ge1 and Ge2, a coarser mesh of k-points may change the gradient by up to a quarter, or by 0.04 × 10²¹ V/m² where it is small.", "The gradients are those of the magnetic state, whose order, uneven filling of the orbitals or slight distortion can give a site a gradient or an asymmetry that the structure's symmetry forbids. Where it makes a site's atoms differ, the largest is given. Vzz runs from −1.81 to −1.41 at Cu1 and from −0.83 to −0.73 at Cu2. An NQR line leaves out the hyperfine field of that order, which would split it.", "Where the asymmetry is near 1, Vzz's sign and axis say little.", "The remaining notes are on the crystal's structure and ground state.", "The crystal's relaxation moved far from the starting structure.", "In its magnetic order, a distortion shifts atoms by up to 0.02 Å, which is averaged out in the structure that is given."]}, "run_times": {"this_property": ["r²SCAN single point with electric field gradients, 2 runs (32 atoms, spin-polarised): 99 s (128 k-points) and 2.6 min (242 k-points) on 16 vCPUs (Intel Xeon).", "r²SCAN single point (32 atoms, 242 k-points, spin-polarised): 2.5 min on 16 vCPUs (AMD EPYC).", "Together these used 1.8 vCPU-hours."]}}